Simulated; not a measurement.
{"formula": "VNi4Ge", "space_group": "C2/m", "property": "relaxed structure and formation energy", "method": {"name": "r²SCAN", "program": "dft", "known_error": "On magnetic metals in our tests, it missed measured formation enthalpies by 0.08 eV per atom and volumes by 2% on average. Its competing phases and elements may have used one too. Put on one zero, their energies agreed within 0.13 meV per atom in nine of ten, but about one magnetic run in fifty ended in another state."}, "notes": ["A learned potential took the relaxation's first steps, and DFT finished it. No distortion of lower symmetry was looked for, except any that an order of spins or orbitals brings, so the crystal may be unstable against one.", "The hull is built from a list of measured and predicted phases of these elements, in the same method. Most of those were relaxed by a learned potential and then loosely by DFT, which in a few left the potential's cell as it was.", "In our tests the cohesive energies of 22 transition metals missed by 0.4 eV per atom on average, and a compound carries its elements' errors in proportion.", "The states at the Fermi level are averaged over about 0.1 eV.", "A label such as Ni1 counts that element's sites, in the structure's order.", "The formation energy is relative to bcc V, ferromagnetic fcc Ni and diamond Ge.", "Our list of phases has no other structure of this formula, so none was compared."], "caution": "Some of these results are doubtful; see the notes after them.", "values": {"formation_energy_eV_per_atom": -0.229, "energy_above_hull_meV_per_atom": 38, "cohesive_energy_eV_per_atom": 4.76, "band_gap_eV": 0.0, "states_at_fermi_level_per_eV_per_atom": 0.61, "unenhanced_sommerfeld_coefficient_mJ_per_K2_per_mol_of_atoms": 1.43, "density_g_per_cm3": 8.83, "volume_Å3_per_atom": 11.23, "magnetic_order": "antiferromagnetic", "kind_of_order_is_decided_in_this_method": false, "net_moment_μB_per_formula_unit": 0.0, "dimensions_of_bonding": 3, "is_polar": false, "nearest_neighbours_Å": {"Ni–Ge": 2.47, "V–Ni": 2.47}, "neighbours": {"V": "10 Ni (4 at 2.47, 4 at 2.48 and 2 at 2.57 Å) and 2 Ge at 2.62 Å [cuboctahedron]", "Ni1": "2 Ge at 2.48 Å, 3 V (2 at 2.48 and 1 at 2.57 Å) and 7 Ni at 2.49 to 2.62 Å [cuboctahedron]", "Ni2": "2 V at 2.47 Å, 3 Ge (2 at 2.47 and 1 at 2.59 Å) and 7 Ni at 2.50 to 2.62 Å [cuboctahedron]", "Ge": "10 Ni (4 at 2.47, 4 at 2.48 and 2 at 2.59 Å) and 2 V at 2.62 Å [cuboctahedron]"}, "lowest_mixture_of_other_formulas": [{"formula": "Ni3Ge", "space_group": "Pm-3m", "share_of_atoms": 0.4, "formation_energy_eV_per_atom": -0.244, "structure_is_from": "the Materials Project"}, {"formula": "VNi3", "space_group": "I4/mmm", "share_of_atoms": 0.4, "formation_energy_eV_per_atom": -0.223, "structure_is_from": "the Materials Project"}, {"formula": "VNiGe", "space_group": "Pnma", "share_of_atoms": 0.2, "formation_energy_eV_per_atom": -0.398, "structure_is_from": "the Materials Project"}], "energy_above_that_mixture_meV_per_atom": 38}, "structure": {"cell": {"a": 4.247, "b": 7.696, "c": 4.247, "beta": 103.82}, "sites": [["V", "2a", 0, 0, 0], ["Ni", "4g", 0, 0.3344, 0], ["Ni", "4h", 0, 0.1637, 0.5], ["Ge", "2d", 0, 0.5, 0.5]], "relaxed_in": "r²SCAN", "before_relaxation": {"source": "a calculated one from the Alexandria database", "space_group": "C2/m", "cell": {"a": 4.325, "b": 7.737, "c": 4.322, "beta": 105.39}, "sites": [["V", "2a", 0, 0, 0], ["Ni", "4g", 0, 0.3337, 0], ["Ni", "4h", 0, 0.1636, 0.5], ["Ge", "2d", 0, 0.5, 0.5]]}}, "notes_on_the_results": {"notes": ["The relaxed crystal is itself among the listed phases, one from Alexandria.", "The magnetic order is undecided, since the lowest states are too close to rank with confidence. DFT often gives a metal weak moments that the real one lacks, so this one's may not be real."]}, "run_times": {"relaxation_and_ground_state": ["The learned potential PET-OMat, first guess at the structure, which DFT may not use (6 atoms): 9 s on 4 vCPUs (AMD EPYC).", "r²SCAN single point, 10 runs: from 10 s (6 atoms, 648 k-points, spin-polarised, light settings) to 1.9 min (12 atoms, 384 k-points, spin-polarised, light settings) on 4 vCPUs, summing to 6.4 min.", "r²SCAN single point (12 atoms, 324 k-points, spin-polarised, light settings): 20 s on 16 vCPUs (AMD EPYC).", "r²SCAN single point (12 atoms, 384 k-points, spin-polarised, light settings): 4 s on one H100 GPU.", "r²SCAN relaxation (6 atoms, 525 k-points, spin-polarised, 5 steps): 29 s on 4 vCPUs (Intel Xeon 6975P-C).", "r²SCAN single point with band energies, 2 runs (12 atoms, 720 k-points, bands at 252 k-points, spin-polarised): 78 s to 1.7 min each on 4 vCPUs.", "Together these used 46 vCPU-minutes and 4 s of an H100."]}}